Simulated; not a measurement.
{"formula": "La4Ga3", "space_group": "R-3m", "property": "electric field gradients and quadrupole couplings", "method": {"name": "r²SCAN", "program": "dft", "known_error": "In our tests on 74 crystals, 83 quadrupole couplings of various elements lay typically 10% from the measured ones, and within 25% four times in five, though small ones can be far off."}, "notes": ["The gradients are for atoms at rest. Vzz is the tensor's principal value of largest size. A coupling is the size of eQVzz/h, for the isotope's tabulated quadrupole moment Q (Stone, IAEA, INDC(NDS)-0833, 2021). A site's number counts its element's sites in the structure's order."], "caution": "Some of these results are doubtful; see the notes after them.", "structure": {"cell": {"a": 5.286, "c": 25.664}, "sites": [["La", "6c", 0, 0, 0.1265], ["La", "6c", 0, 0, 0.3785], ["Ga", "3a", 0, 0, 0], ["Ga", "6c", 0, 0, 0.2485]], "relaxed_in": "r²SCAN", "starting_structure": "a calculated one from the Alexandria database"}, "values": {"sites": {"La1": {"Vzz_1e21_V_per_m2": -5.96, "asymmetry": 0.0, "isotope": "139La", "quadrupole_coupling_size_MHz": 29.7, "highest_NQR_line_MHz": 6.36}, "La2": {"Vzz_1e21_V_per_m2": 3.08, "asymmetry": 0.0, "isotope": "139La", "quadrupole_coupling_size_MHz": 15.3, "highest_NQR_line_MHz": 3.29}, "Ga1": {"Vzz_1e21_V_per_m2": -2.73, "asymmetry": 0.0, "Vzz_axis": "along c (towards a neighbouring La)", "isotope": "69Ga", "quadrupole_coupling_size_MHz": 11.3, "highest_NQR_line_MHz": 5.64}, "Ga2": {"Vzz_1e21_V_per_m2": 1.38, "asymmetry": 0.0, "Vzz_axis": "along c (towards a neighbouring La)", "isotope": "69Ga", "quadrupole_coupling_size_MHz": 5.7, "highest_NQR_line_MHz": 2.85}}}, "ground_state": {"method": "r²SCAN", "program": "dft", "energy_above_hull_meV_per_atom": 111, "magnetic_order": "none"}, "notes_on_the_results": {"notes": ["By Löwdin's projections, Ga1's p orbital along the axis of Vzz holds 0.72 electrons, and the two across it 0.67 each on average; Ga2's p orbital along the axis of Vzz holds 0.76 electrons, and the two across it 0.79 each on average. These counts move charge from anions to cations, so they compare only between sites with like neighbours, and to about 0.03 electron. In our tests an imbalance of under 0.2 electron followed the gradient poorly.", "At La1 and La2, a coarser mesh of k-points may change the gradient by up to a quarter, or by 0.04 × 10²¹ V/m² where it is small."]}, "run_times": {"this_property": ["r²SCAN single point with electric field gradients (7 atoms, 2,048 k-points): 16 s on 16 vCPUs (Intel Xeon).", "r²SCAN single point with electric field gradients (7 atoms, 864 k-points): 52 s on 4 vCPUs (Intel Xeon).", "r²SCAN single point (7 atoms, 500 k-points): 39 s on 4 vCPUs (Intel Xeon).", "Together these used 10 vCPU-minutes."]}}